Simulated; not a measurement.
{"formula": "FeSi", "space_group": "P2_13", "property": "sound speeds, the Debye temperature, and rough estimates of the thermal conductivity", "method": {"name": "Christoffel's equation for sound, starting from the crystal as relaxed in MS2", "program": "VASP 6.6.1", "run_in": "MS2", "by_quantity": ["Debye temperature, longitudinal speed of sound, transverse speed of sound: MS2, from the elastic constants"], "in_general": "The elastic constants, from strained cells in the ground state's own method, give the speeds and the Debye temperature. Cahill's model gives the conductivity of a glass, and Slack's formula a rough one for the crystal, with no scattering calculated and the anharmonicity guessed from Poisson's ratio. In our test on 51 measured crystals, with r²SCAN's elastic constants, Slack's was typically off by a factor of 2.6, either way. The ground state's own program gives the stresses. Our own scripts fit the elastic constants to them, and apply the published formulas."}, "values": {"longitudinal_sound_speed_of_a_polycrystal_in_km/s": 8.58, "shear_sound_speed_of_a_polycrystal_in_km/s": 5.18, "Debye_mean_of_the_sound_speeds_in_km/s": 5.73, "highest_sound_speed_in_any_direction_in_km/s": 8.7, "lowest_sound_speed_in_any_direction_in_km/s": 4.96, "acoustic_impedance_of_a_polycrystal_in_MRayl": 56.1, "Debye_temperature_from_the_elastic_constants_in_K": 775, "least_lattice_thermal_conductivity_at_300_K_by_Cahill's_model_in_W/(m_K)": 1.54, "lattice_thermal_conductivity_at_300_K_by_Slack's_formula_in_W/(m_K)": 65.9}, "structure": {"cell": {"a": 4.399}, "sites": [["Fe", "4a", 0.1122, 0.1122, 0.1122], ["Si", "4a", 0.4083, 0.4083, 0.4083]], "relaxed_in": "MS2", "starting_structure": "a calculated one from the Materials Project"}, "notes_on_the_results": {"notes": ["Sound, from the elastic constants by VASP's MS2: in a polycrystal 8.58 km/s lengthwise and 5.18 in shear, from a bulk modulus of 247 GPa, a shear modulus of 176 GPa and a density of 6.55 g/cm³. Its acoustic impedance is 56.1 MRayl.", "The three waves' speeds in km/s are 8.40, 5.33 and 5.33 along a. Over all directions they range from 4.96 to 8.70.", "Debye temperature: 775 K, from a mean speed of 5.73 km/s, which is over the single crystal's directions and weights the slowest waves most.", "Cahill's model gives 1.54 W/(m K) at 300 K for the conductivity that its lattice would have as a glass, which is roughly the least that it could have.", "Slack's formula gives 66 W/(m K) at 300 K, for 8 atoms in the primitive cell and a Grüneisen parameter of 1.33, which is only guessed from Poisson's ratio, 0.21. No scattering of phonons was calculated."]}, "run_times": {"this_calculation": ["The learned potential PET-OMat, finite-difference Hessian to precondition DFT's relaxation, 2 runs (8 atoms): 8 to 9 s each on 4 vCPUs (AMD EPYC).", "VASP, MS2 relaxation in a fixed cell for the elastic constants, 2 runs (8 atoms, 686 k-points, 4 steps): 19 to 20 min each on 16 vCPUs.", "Together these used 10 vCPU-hours."]}}